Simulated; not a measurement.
{"formula": "NbCoSb", "space_group": "F-43m", "property": "Mössbauer parameters", "of": {"nucleus": "121Sb"}, "method": {"name": "r²SCAN", "program": "dft", "known_error": "In our tests its isomer shifts missed 16 measured ones by 0.5 mm/s on average, and its quadrupole couplings missed 83 measured ones of various elements, three of them Sb's, by 10% in the median."}, "notes": ["The parameters are for atoms at rest.", "The hyperfine field rests on the calculated magnetic order, leaves out its orbital and dipolar parts, and isn't given as a value. At Sb in Pd₂MnSb it was 15% too large (Phys. Rev. C 13, OSTI 7362589).", "The isomer shift is against InSb, from the density at the nucleus by a straight line that is fitted to measured shifts. In our tests that line put InSb itself at +0.47 mm/s, and not at zero. How well it ranks similar crystals hasn't been tested.", "The values leave out spin–orbit coupling.", "The remaining notes are on the crystal's structure and ground state.", "r²SCAN puts the magnetic metals Cr, Fe and Co too low in energy beside many of their compounds, so one that has been made can seem unstable, most of all where that element is among its competing phases.", "r²SCAN can give a metal moments that are too large, or that the real one lacks, and can choose the wrong order."], "structure": {"cell": {"a": 5.947}, "sites": [["Nb", "4a", 0, 0, 0], ["Co", "4c", 0.25, 0.25, 0.25], ["Sb", "4b", 0.5, 0.5, 0.5]], "relaxed_in": "r²SCAN", "starting_structure": "a calculated one from the Materials Project"}, "values": {"sites": {"Sb": {"isomer_shift_mm_per_s": 3.15, "quadrupole_coupling_mm_per_s": 0, "contact_hyperfine_field_T": null}}}, "ground_state": {"method": "r²SCAN", "program": "dft", "energy_above_hull_meV_per_atom": 159, "magnetic_order": "ferromagnetic"}, "notes_on_the_results": {"notes": ["At Sb the calculation gives a contact hyperfine field of +5.6 T, counted as positive along the crystal's net spin moment.", "By Löwdin's projections, Sb's valence shell holds 1.45 s and 3.65 p electrons. These counts move charge from anions to cations, so they compare only between sites with like neighbours, and to about 0.03 electron. In a few test crystals an s electron was worth about −19 mm/s of shift, and a p electron +1."]}, "run_times": {"this_property": ["r²SCAN single point with electric field gradients (3 atoms, 27×27×27 k-mesh, spin-polarised): 81 s on 16 vCPUs (AMD EPYC).", "r²SCAN single point with electric field gradients (3 atoms, 20×20×20 k-mesh, spin-polarised): 48 s on 4 vCPUs (AMD EPYC).", "r²SCAN single point (3 atoms, 16×16×16 k-mesh, spin-polarised): 32 s on 4 vCPUs (AMD EPYC).", "Together these used 27 vCPU-minutes."]}}